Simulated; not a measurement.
{"formula": "MgWO4", "space_group": "P2/c", "property": "band gap", "method": {"name": "HSE06, without phonons or spin–orbit coupling, but for the values that name the coupling", "program": "dft", "known_error": "In our tests on 35 oxides of early transition metals to which it gave over 4 eV, HSE06's gap was always wider than the measured one, mostly an edge of absorption, by 1.0 eV on average."}, "notes": ["HSE06's band edges were sought on its k-mesh, at points where the ground state's bands lie at or near their edges, and where its own levels pointed to a narrower gap. So a place that symmetry doesn't fix is usually taken from those bands, and is only rough.", "The change that spin–orbit coupling makes to the gap is from HSE06 made self-consistent with it.", "Coordinates of k are in the reciprocal axes of the conventional cell."], "caution": "The crystal's structure or ground state is in some doubt; see the notes after the results.", "structure": {"cell": {"a": 4.685, "b": 5.687, "c": 4.923, "beta": 90.5}, "sites": [["Mg", "2e", 0, 0.1712, 0.25], ["W", "2f", 0.5, 0.6827, 0.25], ["O", "4g", 0.243, 0.1229, 0.5995], ["O", "4g", 0.284, 0.3925, 0.0634]], "relaxed_in": "r²SCAN", "starting_structure": "a measured one from the Crystallography Open Database"}, "values": {"band_gap_eV": 4.87, "gap_type": "indirect", "valence_top_at": "near k = (0.31, 0, −0.3)", "conduction_bottom_at": "zone-boundary point k = (0, 0.5, 0)", "least_direct_gap_eV": 4.94, "least_direct_gap_at": "zone-boundary point k = (0, 0.5, 0)", "band_gap_with_spin_orbit_eV": 4.87, "least_direct_gap_with_spin_orbit_eV": 4.93}, "measured": ["The measured optical gap is 4.17 eV, at an unstated temperature, by ultraviolet–visible spectroscopy, on a sample made by solid-state reaction, taken here to be of the form with space group P2/c (Bhuyan et al., Journal of Materials Science, 2017).", "A measured optical gap includes the effect of vibrations, which usually narrow it, by as much as 1 eV in the widest gaps. The exciton's binding lowers it too, and only some calculations include that. It can lie above a calculated one where the gap is indirect or forbidden, or where it is read from a Tauc plot, which depends on the kind of transition that is assumed.", "Measured: band gap 4.95 eV (77 K, excitation threshold of thermally stimulated luminescence).", "Measured: band gap 4.06 eV (wolframite, monoclinic)."], "ground_state": {"method": "r²SCAN", "program": "dft", "energy_above_hull_meV_per_atom": 0, "band_gap_eV": 3.8, "band_gap_with_spin_orbit_eV": 3.78, "magnetic_order": "none"}, "notes_on_the_results": {"notes": ["The remaining notes are on the crystal's structure and ground state.", "Only estimates put some other structures of this formula higher, so one may still be lower. They rest partly on a stored DFT result in the DFT code's r²SCAN, and partly on a structure that a learned potential relaxed, and DFT didn't."]}, "run_times": {"this_property": ["HSE06 single point with band energies, 2 runs (12 atoms): 19 s (36 k-points, bands at 2 k-points) and 82 s (48 k-points, bands at 4 k-points) on 16 vCPUs (Intel Xeon).", "HSE06+SOC single point with band energies (12 atoms, 36 k-points, bands at 2 k-points): 2.0 min on 16 vCPUs (AMD EPYC).", "Together these used 59 vCPU-minutes."]}}